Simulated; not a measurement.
{"formula": "La6AsO12", "space_group": "R-3", "property": "magnetic moments under pressure", "method": {"name": "r²SCAN, from cells of slightly less and more volume with the shape and atoms relaxed, at 0 K", "program": "dft", "known_error": "In our tests of r²SCAN on three strongly magnetic metals, the net moment's fall with pressure was within 12% of the measured one in two of them, but three times too small in YFe₂, and in 29 crystals whose d ln m/d ln V was 1 or more, another meta-GGA found no magnetic order in half, and typically differed by a factor of two in the rest."}, "notes": ["The remaining notes are on the crystal's structure and ground state.", "r²SCAN can give a metal moments that are too large, or that the real one lacks, and can choose the wrong order."], "caution": "The crystal's structure or ground state is in some doubt; see the notes after the results.", "values": {"log_moment_slope_with_log_volume": 0.22, "hydrostatic_bulk_modulus_GPa": 123}, "structure": {"cell": {"a": 10.286, "c": 9.823}, "sites": [["La", "18f", 0.049, 0.2548, 0.6519], ["As", "3a", 0, 0, 0], ["O", "18f", 0.038, 0.2293, 0.4062], ["O", "18f", 0.0405, 0.1692, 0.8962]], "relaxed_in": "r²SCAN", "starting_structure": "a calculated one from the Alexandria database"}, "ground_state": {"method": "r²SCAN", "program": "dft", "energy_above_hull_meV_per_atom": 119, "magnetic_order": "ferromagnetic"}, "notes_on_the_results": {"notes": ["With 2% less and more volume (steps of 0.02 in ln V), and the shape and atoms relaxed, in the same magnetic order, the pressure changes by +2.54 and −2.39 GPa, which is a bulk modulus of 123 GPa. Each 1% of volume changes a by 0.34% and c by 0.33%.", "The integral of the spin density's size, which is 0.06 μB per atom, changes by −0.48% when squeezed and by +0.39% when stretched, so d ln m/d ln V is 0.22. The net moment doesn't change.", "The remaining notes are on the crystal's structure and ground state.", "The ground state's Fermi level lies about 0.1 eV below a gap of about 3.9 eV, with 1 hole between them for every 19 atoms. The crystal's carriers and moments are those of holes in its anions' p bands. A functional without exact exchange spreads such holes too far, and so can a hybrid on the same symmetric structure. A real crystal would probably trap them, on single anions or in bonds between two, and not be a magnetic metal."]}, "run_times": {"this_property": ["r²SCAN relaxation in a fixed cell, 5 runs (19 atoms, 320 k-points, spin-polarised): from 33 s (2 steps) to 2.4 min (4 steps) on 16 vCPUs, summing to 5.7 min."]}}